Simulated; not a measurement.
{"formula": "YZrNbN3", "space_group": "P2_1/m", "property": "Bader charges", "method": {"name": "r²SCAN, with Bader's analysis of the density", "program": "our DFT code", "known_error": "In our tests on over 100 crystals, our DFT code's and VASP's mean charges of an element differed by 0.01 e in the median, and by about 0.3 e at most, in perchlorates, where our DFT code's match a calculation with all the electrons."}, "notes": ["Sites are numbered by element in the order of the structure's list, and are given only where an element's atoms differ by 0.05 e or more.", "A Bader charge is not an oxidation state: in a salt it's usually smaller, and in an alloy it also counts how the atoms share the space.", "Our own script averages the atoms' charges, and gives any maximum of the density on a bond between two like atoms of a non-metal or metalloid to those atoms.", "Electrons between the atoms, as in an electride, count as an atom's unless the density has a maximum there."], "values": {"mean_charges_e": {"Y": 1.91, "Zr": 2.06, "Nb": 1.49, "N": -1.82}, "charges_of_unlike_sites_e": {"N1": -1.85, "N2": -1.82, "N3": -1.79}, "mean_basin_volumes_Å3": {"Y": 12.4, "Zr": 11.6, "Nb": 12.9, "N": 12.5}}, "structure": {"cell": {"a": 5.629, "b": 3.243, "c": 8.382, "beta": 103.01}, "sites": [["Y", "2e", 0.1473, 0.25, 0.1891], ["Zr", "2e", 0.7318, 0.25, 0.4491], ["Nb", "2e", 0.3772, 0.25, 0.8683], ["N", "2e", 0.0573, 0.25, 0.6612], ["N", "2e", 0.5412, 0.25, 0.6555], ["N", "2e", 0.7601, 0.25, 0.0066]], "relaxed_in": "r²SCAN", "starting_structure": "a calculated one from the Alexandria database"}, "ground_state": {"method": "r²SCAN", "program": "our DFT code", "energy_above_hull_meV_per_atom": 42, "magnetic_order": "none"}, "run_times": {"this_property": ["Our DFT code, r²SCAN single point with Bader charges (12 atoms, 594 k-points): 12 s on 16 vCPUs (AMD EPYC)."]}}